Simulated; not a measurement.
{"material": "amorphous SiO₂/largely crystalline HfO₂ with an oxide layer of 75% P and 25% La", "family": "dipole layers between amorphous silica and largely crystalline hafnia", "design": {"dopant": "La", "codopant": "P", "share": 75}, "added_cations_1e14_per_cm2": {"La": 1.81, "P": 5.44}, "method": "Learned potentials made this structure. NEP89 quenched the two films, and PET-MAD relaxed them, and then, with every mass set to 25 u, melted the middle of the stack at 5000 K, held it at 3200 K for 4.5 ps, cooled it to 1400 K in 9 ps and then to 100 K, and relaxed it. r²SCAN at 500 eV (PAW, Γ point, dipole correction) then relaxed it for up to 12 steps, towards 0.12 eV/Å. Atoms tagged 0 stayed where the potentials put them, and those tagged 2 moved as one body. The undoped stacks' and crystalline oxides' values were calculated beforehand in the DFT code, with the same PAW files. A threshold shift is the vacuum step of a blank, which is the same stack with a layer of HfO₂, less this stack's. In trials with P alone, no chain of bonds joined the silica to the hafnia in 3 of 16 cells. The shift of such a cell is that of two separate faces with the oxide between them, and not of a bonded gate stack.", "check_against_measurements": "This method missed its check: for six elements, differences between mean shifts were 0.32 V off, where 0.25 was allowed and predicting no change gives 0.44. That supports a large change's direction, and not its size. The other quantities are unchecked. No measured shift was compared for P.", "limits": "There is no silicon channel, gate metal or fixed charge, and the layer was put at the interface by hand. The potentials have no explicit long-range electrostatics. PET-MAD's energies favour large dipoles more than r²SCAN's do, so it probably exaggerates differences between layers. The slab's free faces can set its gap. The melt's height is fixed by an assumed volume for each oxide, which the added thickness mostly repeats.", "note": "This is one small glass. Its step scatters from glass to glass by 0.6 to 1.2 V, depending on the layer, so only the mean of many is a prediction. A state's shares are as the DFT code divides it among the atoms, and another division would give other shares.", "zero_of_the_shifts": "The blank only adds HfO₂ to HfO₂, which should shift nothing, yet its vacuum step lies 0.26 ± 0.05 V from that of the stack with no layer, for an unknown cause. So the zero of these shifts is unsure by about that much, and those from the blank were mostly more negative than the measured ones.", "threshold_shift_of_all_cells_V": {"mean": -0.51, "standard_error": 0.103, "cells": 127, "mean_from_the_stack_with_no_layer": -0.246}, "r2SCAN": {"vacuum_step_hafnia_less_silica_eV": -1.587, "slab_gap_eV": 4.106, "highest_filled_state_shares": {"O": 0.94, "Si": 0.02, "Hf": 0.0, "P": 0.0, "La": 0.03}, "lowest_empty_state_shares": {"O": 0.39, "Si": 0.0, "Hf": 0.61, "P": 0.0, "La": 0.0}, "threshold_shift_V": -0.103, "largest_force_left_eV_per_angstrom": 0.079, "dopants": {"La": {"effective_coordination_number": 4.37, "oxygen_bond_angstrom": 2.338, "share_of_its_oxygens_on_Si": 0.5, "share_of_its_oxygens_on_Hf": 0.0}, "P": {"effective_coordination_number": 3.91, "oxygen_bond_angstrom": 1.537, "share_of_its_oxygens_on_Si": 0.23, "share_of_its_oxygens_on_Hf": 0.45}}, "Si_O_Si_bridges": 43, "oxygens_on_one_Si": 10, "O_O_bonds": 0}, "structure_from_the_learned_potentials": {"cell_angstrom": [10.5, 10.5, 30.0], "elements": "O O O O O O O O O Si O O Si Si O Si Si Si O O O O O O O Si O O O O O Si O O O O O O O O O O Si Si Si O Si O O O Si O O O Si Si O O Si Si Si O Si O Si Si O O Si O Si Si O Hf O O O O O O O Hf Hf O O O Hf Hf O Hf O O O Hf Hf O Hf O O O Hf O O O O O O Hf O O O O Hf O O Hf O Hf Hf O O O O Hf O Hf O O O O O Hf O Hf Hf O Hf Hf O Hf O Hf O O O O O O O O O P P O P P O P O O O La La O O O O O P O", "tags": "10010001001010111010110111011000110111100011001000000010111011111011000022212112122111212112221111111212121121222111112212211211122222122122212211111111111111111111111111", "positions_angstrom": [[2.75, 2.557, 10.169], [7.977, 2.748, 6.826], [0.426, 9.484, 7.408], [2.874, 9.832, 12.906], [2.584, 2.646, 5.698], [4.185, 0.449, 6.159], [9.515, 9.741, 5.221], [1.756, 5.764, 9.911], [2.039, 4.202, 7.724], [7.746, 1.691, 8.021], [0.369, 10.066, 12.563], [6.371, 1.012, 7.564], [2.801, 1.122, 9.394], [0.568, 9.525, 5.782], [6.866, 2.687, 11.942], [5.421, 5.407, 9.577], [1.707, 5.722, 11.556], [9.56, 9.828, 8.196], [6.926, 10.287, 9.732], [1.297, 8.131, 5.284], [8.563, 5.752, 10.251], [4.369, 0.727, 9.533], [8.597, 4.931, 5.584], [7.568, 8.556, 11.489], [7.609, 2.331, 9.486], [2.773, 2.809, 11.786], [0.085, 3.268, 6.196], [8.356, 4.913, 12.827], [6.061, 6.834, 10.005], [8.351, 9.051, 7.44], [9.152, 0.88, 8.026], [5.559, 10.349, 6.817], [4.269, 2.728, 12.48], [0.102, 5.63, 11.878], [2.138, 6.81, 7.46], [1.95, 0.062, 10.306], [9.451, 9.412, 9.759], [9.324, 3.3, 11.17], [2.236, 4.27, 12.077], [9.245, 4.48, 8.168], [2.243, 1.184, 7.85], [7.773, 6.522, 7.535], [9.279, 4.904, 11.427], [6.077, 7.836, 11.306], [9.147, 3.828, 6.66], [1.614, 5.299, 5.401], [5.572, 3.607, 12.181], [8.038, 7.598, 5.199], [1.598, 0.23, 5.448], [6.657, 4.666, 8.795], [1.607, 3.85, 6.206], [4.051, 5.562, 8.718], [10.165, 6.702, 6.564], [6.602, 9.758, 5.678], [8.108, 2.219, 11.003], [1.216, 6.734, 6.125], [1.872, 1.639, 12.458], [5.587, 7.166, 12.637], [5.35, 9.944, 9.54], [2.69, 1.112, 6.281], [8.19, 6.271, 16.441], [2.436, 6.863, 12.349], [8.169, 9.824, 10.684], [5.007, 8.993, 10.796], [1.774, 0.006, 11.933], [8.066, 5.465, 8.716], [5.193, 4.58, 10.97], [8.531, 0.724, 11.455], [8.619, 6.443, 6.162], [5.19, 9.317, 8.049], [2.451, 5.576, 8.472], [8.099, 9.102, 5.828], [5.432, 3.98, 22.984], [3.962, 7.481, 24.371], [2.666, 2.234, 24.746], [4.104, 3.589, 19.533], [5.109, 9.23, 24.797], [6.816, 5.688, 21.164], [6.606, 3.948, 19.249], [7.962, 3.982, 22.794], [6.805, 2.216, 21.214], [6.548, 5.73, 23.275], [1.298, 2.233, 23.272], [1.979, 2.255, 21.191], [9.173, 5.48, 20.109], [3.925, 5.767, 20.842], [1.299, 9.232, 23.269], [0.149, 5.994, 18.715], [10.36, 2.23, 24.798], [2.644, 0.376, 20.631], [3.345, 7.143, 16.151], [2.667, 9.235, 24.744], [2.666, 5.736, 24.745], [3.962, 0.48, 24.374], [7.986, 3.941, 20.693], [4.497, 0.871, 20.03], [2.503, 4.093, 20.607], [6.758, 0.517, 19.103], [0.855, 3.9, 19.199], [5.547, 9.168, 17.472], [5.42, 9.404, 19.519], [2.712, 7.482, 22.787], [3.803, 7.289, 18.744], [5.107, 5.73, 24.797], [4.101, 1.541, 17.416], [7.916, 5.733, 24.751], [9.105, 2.271, 20.06], [5.427, 2.205, 18.823], [0.182, 3.983, 22.985], [9.287, 7.684, 18.999], [0.183, 7.483, 22.984], [10.36, 9.232, 24.797], [9.213, 7.482, 24.377], [0.78, 0.69, 19.682], [6.675, 2.53, 16.975], [5.344, 5.595, 19.474], [1.249, 7.636, 19.146], [0.088, 9.262, 19.428], [3.961, 3.98, 24.375], [7.962, 0.482, 22.792], [1.432, 9.18, 21.115], [7.918, 2.234, 24.752], [7.964, 7.481, 22.793], [0.072, 2.193, 18.568], [1.398, 5.793, 21.082], [6.549, 2.232, 23.277], [9.187, 9.405, 20.797], [6.736, 9.295, 21.102], [3.918, 9.045, 20.778], [2.712, 0.482, 22.788], [5.434, 0.482, 22.985], [9.215, 0.481, 24.375], [0.183, 0.482, 22.981], [1.297, 5.734, 23.271], [2.698, 7.434, 20.61], [5.109, 2.231, 24.801], [6.55, 9.232, 23.274], [7.985, 0.598, 20.672], [5.436, 7.481, 22.984], [9.212, 3.981, 24.378], [7.918, 9.234, 24.75], [8.022, 7.446, 20.566], [2.709, 3.982, 22.79], [10.359, 5.732, 24.799], [7.393, 4.946, 17.023], [2.869, 10.378, 15.949], [4.625, 5.428, 17.53], [7.725, 6.075, 14.835], [6.372, 7.434, 19.416], [9.696, 6.089, 16.894], [9.451, 0.112, 18.067], [7.501, 4.77, 14.056], [2.857, 0.637, 17.265], [2.103, 5.667, 17.812], [6.531, 8.852, 16.379], [3.411, 6.405, 17.454], [9.136, 3.176, 17.301], [9.157, 10.308, 16.556], [7.406, 7.614, 16.836], [1.565, 1.553, 17.233], [10.047, 9.17, 16.102], [0.913, 0.212, 14.63], [3.831, 7.951, 13.841], [6.062, 4.455, 13.602], [5.962, 8.706, 15.03], [9.42, 1.04, 15.719], [7.974, 3.607, 15.028], [2.763, 10.186, 18.482], [7.788, 3.471, 16.684], [7.612, 10.018, 16.421]]}, "structure_after_r2SCAN": {"cell_angstrom": [10.5, 10.5, 30.0], "elements": "O O O O O O O O O Si O O Si Si O Si Si Si O O O O O O O Si O O O O O Si O O O O O O O O O O Si Si Si O Si O O O Si O O O Si Si O O Si Si Si O Si O Si Si O O Si O Si Si O Hf O O O O O O O Hf Hf O O O Hf Hf O Hf O O O Hf Hf O Hf O O O Hf O O O O O O Hf O O O O Hf O O Hf O Hf Hf O O O O Hf O Hf O O O O O Hf O Hf Hf O Hf Hf O Hf O Hf O O O O O O O O O P P O P P O P O O O La La O O O O O P O", "tags": "10010001001010111010110111011000110111100011001000000010111011111011000022212112122111212112221111111212121121222111112212211211122222122122212211111111111111111111111111", "positions_angstrom": [[2.655, 2.54, 10.159], [7.977, 2.748, 6.826], [0.426, 9.484, 7.408], [2.899, 9.859, 12.658], [2.584, 2.646, 5.698], [4.185, 0.449, 6.159], [9.515, 9.741, 5.221], [1.669, 5.699, 9.874], [2.039, 4.202, 7.724], [7.746, 1.691, 8.021], [0.287, 9.951, 12.456], [6.371, 1.012, 7.564], [2.751, 1.11, 9.39], [0.568, 9.525, 5.782], [6.702, 2.686, 11.956], [5.408, 5.39, 9.568], [1.571, 5.672, 11.506], [9.56, 9.828, 8.196], [6.879, 10.32, 9.759], [1.297, 8.131, 5.284], [8.552, 5.808, 10.222], [4.318, 0.722, 9.544], [8.597, 4.931, 5.584], [7.506, 8.571, 11.506], [7.603, 2.334, 9.494], [2.609, 2.774, 11.768], [0.085, 3.268, 6.196], [8.081, 5.172, 12.748], [6.05, 6.784, 10.074], [8.351, 9.051, 7.44], [9.152, 0.88, 8.026], [5.559, 10.349, 6.817], [4.095, 2.693, 12.467], [-0.014, 5.639, 11.918], [2.138, 6.81, 7.46], [1.832, 0.054, 10.222], [9.4, 9.442, 9.769], [9.148, 3.358, 11.315], [2.052, 4.224, 12.075], [9.245, 4.48, 8.168], [2.243, 1.184, 7.85], [7.773, 6.522, 7.535], [9.134, 4.975, 11.466], [6.012, 7.843, 11.328], [9.147, 3.828, 6.66], [1.614, 5.299, 5.401], [5.38, 3.582, 12.128], [8.038, 7.598, 5.199], [1.598, 0.23, 5.448], [6.657, 4.666, 8.795], [1.607, 3.85, 6.206], [4.051, 5.562, 8.718], [10.165, 6.702, 6.564], [6.602, 9.758, 5.678], [7.978, 2.241, 11.047], [1.216, 6.734, 6.125], [1.653, 1.607, 12.384], [5.472, 7.212, 12.656], [5.311, 9.95, 9.539], [2.69, 1.112, 6.281], [7.505, 6.842, 16.21], [2.318, 6.833, 12.236], [8.117, 9.838, 10.701], [4.957, 8.963, 10.75], [1.683, -0.032, 11.85], [8.066, 5.465, 8.716], [5.046, 4.484, 10.863], [8.444, 0.749, 11.509], [8.619, 6.443, 6.162], [5.19, 9.317, 8.049], [2.451, 5.576, 8.472], [8.099, 9.102, 5.828], [4.452, 4.706, 22.729], [2.982, 8.206, 24.116], [1.687, 2.96, 24.491], [3.292, 4.363, 19.35], [4.129, 9.956, 24.542], [5.886, 6.396, 20.928], [5.794, 4.689, 18.999], [6.982, 4.708, 22.539], [5.826, 2.937, 20.916], [5.569, 6.456, 23.02], [0.318, 2.959, 23.016], [1.076, 2.998, 20.904], [8.281, 6.194, 19.978], [3.011, 6.526, 20.622], [0.319, 9.958, 23.014], [-0.675, 6.695, 18.639], [9.38, 2.956, 24.543], [1.786, 1.09, 20.408], [2.385, 7.83, 15.989], [1.688, 9.961, 24.489], [1.686, 6.462, 24.49], [2.982, 1.206, 24.119], [7.132, 4.632, 20.464], [3.618, 1.631, 19.851], [1.624, 4.843, 20.339], [5.834, 1.157, 18.822], [-0.052, 4.642, 19.035], [4.812, 9.755, 17.132], [4.447, 10.069, 19.178], [1.732, 8.208, 22.532], [2.976, 8.152, 18.535], [4.127, 6.456, 24.542], [3.332, 2.359, 17.216], [6.937, 6.459, 24.495], [8.24, 2.921, 19.958], [4.618, 2.93, 18.682], [-0.798, 4.709, 22.73], [8.407, 8.346, 18.824], [-0.797, 8.208, 22.729], [9.381, 9.958, 24.542], [8.233, 8.208, 24.122], [-0.042, 1.315, 19.463], [5.891, 3.166, 16.787], [4.48, 6.285, 19.301], [0.39, 8.413, 18.864], [-0.835, 9.955, 19.212], [2.981, 4.705, 24.12], [6.982, 1.208, 22.537], [0.498, 9.868, 20.892], [6.939, 2.96, 24.496], [6.984, 8.207, 22.537], [-0.743, 2.882, 18.467], [0.456, 6.547, 20.796], [5.57, 2.958, 23.022], [8.232, 10.123, 20.562], [5.75, 10.011, 20.847], [3.008, 9.79, 20.563], [1.732, 1.208, 22.533], [4.454, 1.208, 22.73], [8.235, 1.206, 24.12], [-0.796, 1.208, 22.726], [0.318, 6.459, 23.016], [1.796, 8.187, 20.367], [4.129, 2.957, 24.546], [5.57, 9.957, 23.019], [7.0, 1.275, 20.434], [4.456, 8.207, 22.728], [8.232, 4.707, 24.123], [6.938, 9.96, 24.494], [7.091, 8.176, 20.344], [1.73, 4.708, 22.535], [9.38, 6.458, 24.544], [6.625, 5.563, 16.77], [2.035, 11.286, 15.732], [3.855, 6.266, 17.322], [7.24, 6.525, 14.575], [5.494, 8.152, 19.169], [8.971, 6.67, 16.777], [8.622, 0.878, 17.846], [7.1, 5.157, 13.888], [2.082, 1.471, 17.085], [1.394, 6.349, 17.868], [5.858, 9.461, 16.097], [2.59, 7.172, 17.316], [8.32, 3.778, 17.283], [8.442, 10.961, 16.352], [6.706, 8.195, 16.53], [0.813, 2.382, 17.203], [9.344, 9.777, 16.076], [0.206, 0.562, 14.365], [3.544, 8.016, 13.706], [5.732, 4.643, 13.415], [5.384, 9.318, 14.71], [8.767, 1.589, 15.405], [7.512, 4.097, 14.983], [2.091, 10.932, 18.237], [7.038, 4.073, 16.551], [6.912, 10.641, 16.18]]}, "run_times": ["melt and quench of 2 cells with the learned potential PET-MAD, 64 runs (170 atoms): 2,454 to 5,757 s each on 4 vCPUs (AMD EPYC, Intel Xeon).", "r²SCAN relaxation, 128 runs (170 atoms): 108 to 1,222 s each on 16 vCPUs (AMD EPYC, Intel Xeon).", "HSE06 single point, 4 runs (170 atoms): 408 to 921 s each on 16 vCPUs (AMD EPYC, Intel Xeon)."]}